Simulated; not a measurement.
{"formula": "Ni5Pd6Cu", "space_group": "Immm", "property": "magnetocrystalline anisotropy and orbital moments", "method": {"name": "r²SCAN with spin–orbit coupling, in the projected form, by second variation, summed by tetrahedra, without the spins' canting", "program": "dft", "known_error": "On 20 ferromagnetic metals in our tests, given their measured structures and orders, it had the measured easy direction for 16 and the anisotropy constant within a factor of two for 10, but another order can reverse its sign. r²SCAN has no unique form for spins that can tilt. On 60 random magnets with small cells, in the DFT code but with smearing, older PAW data and coarser k-meshes, the spin–orbit part in its multicollinear form, which we trust less, differed from the projected form's by a median of 21%, and had the other sign for 6."}, "notes": ["The anisotropy field is 2K/M, the magnetic hardness is √(K/μ₀M²), and the bound on the energy product is for a coercivity as large as that field.", "The anisotropy is for 0 K, and includes the dipolar energy. We haven't tested the orbital moments against measurements.", "An element's sites are numbered as they come in the structure.", "The remaining notes are on the crystal's structure and ground state.", "r²SCAN can give a metal moments that are too large, or that the real one lacks, and can choose the wrong order."], "structure": {"cell": {"a": 3.826, "b": 7.076, "c": 11.498}, "sites": [["Ni", "2a", 0, 0, 0], ["Ni", "4i", 0, 0, 0.3311], ["Ni", "4j", 0.5, 0, 0.1661], ["Pd", "4h", 0, 0.2508, 0.5], ["Pd", "8l", 0, 0.25, 0.1672], ["Cu", "2d", 0.5, 0, 0.5]], "relaxed_in": "r²SCAN", "starting_structure": "a calculated one from the Alexandria database"}, "values": {"anisotropy_constant_MJ_per_m3": 0.81, "anisotropy_energy_meV_per_magnetic_atom": 0.16, "easy_axis": "b", "hard_axis": "a", "direction_is_clear_of_the_k_point_error": true, "anisotropy_field_T": 4.3, "magnetic_hardness_parameter": 2.14, "bound_on_the_energy_product_kJ_per_m3": 44, "spin_magnetisation_T": 0.47, "orbital_moments_μB": {"spins along b": {"Ni1": 0.088, "Ni2": 0.078, "Ni3": 0.089, "Pd1": 0.029, "Pd2": 0.031}, "spins along c": {"Ni1": 0.085, "Ni2": 0.079, "Ni3": 0.084, "Pd1": 0.028, "Pd2": 0.03}}}, "ground_state": {"method": "r²SCAN", "program": "dft", "energy_above_hull_meV_per_atom": 51, "magnetic_order": "ferromagnetic"}, "notes_on_the_results": {"notes": ["Spin–orbit coupling is added to the collinear state by second variation. In r²SCAN the spin moments within atomic spheres are Ni1 1.03, Ni2 0.97, Ni3 0.96, Pd1 0.30, Pd2 0.32 μB. The magnetic atoms are taken to be those of Ni1, Ni2 and Ni3.", "The easiest direction is b. Spins along c cost 0.157 meV per magnetic atom more, and along a, the hardest, 0.165. The barrier between the first two is K = 0.81 MJ/m³, to within about 0.03 from the k-points and how they are summed.", "In meV per magnetic atom, the energy along c less that along b is made of +0.156 from spin–orbit coupling in second variation with smearing, +0.002 from removing the smearing and −0.001 from the dipolar fields between the atoms (without a sample's shape). Half the change in each element's spin–orbit energy is Ni +0.190, Pd −0.035, Cu −0.002. That splits what two elements cause together equally between them, and would add up to the first part if second order were exact.", "Orbital moments are means over a site's atoms, projected on orthogonalised (Löwdin) atomic orbitals, in second variation, and positive where parallel to the atom's spin.", "The dipolar part is summed over the spin density of the run without spin–orbit coupling. It leaves out each atom's field on itself, taking an atom to be all the points that lie nearest to it.", "In its projected form, r²SCAN sees the spin density only along the direction that is being tested, so a tilt of the spins away from that direction has no exchange field. Symmetry lets the spins cant when they lie along some of these directions. The projected form leaves out the energy of that canting, which can exceed the whole anisotropy, and reverse its sign.", "By the DFT code's own check, the state without spin–orbit coupling may be unstable. No lower one was sought, and it could have another anisotropy.", "The finest k-mesh has 9,720 points. The directions' energies are summed on it by tetrahedra, which have no smearing but converge more slowly with the k-mesh. The density, the spin and orbital moments and the elements' shares have a Gaussian smearing of 0.1 eV. The PAW data and the cutoff, of 528 eV, are the defaults of the DFT code."]}, "run_times": {"this_property": ["r²SCAN single point (12 atoms, 360 k-points, spin-polarised): 35 s on 8 vCPUs (Intel Xeon).", "NumPy and SciPy, dipolar sum over the spin density: 4 s on 8 vCPUs (Intel Xeon).", "r²SCAN single point with force-theorem magnetic anisotropy, continued from the converged state, 2 runs (12 atoms, 360 k-points, spin-polarised): 3.9 min (2,880-point k-mesh for the non-self-consistent bands) and 11 min (9,720-point k-mesh for the non-self-consistent bands) on 8 vCPUs (Intel Xeon).", "Together these used 2.0 vCPU-hours."]}}